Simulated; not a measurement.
{"formula": "Pu2N2Te", "space_group": "I4/mmm", "property": "magnetic ground state among collinear orders", "method": {"name": "r²SCAN", "program": "dft", "known_error": "On compounds of Ce, Yb and the actinides in our tests, it told rightly whether a magnet has a net moment or is an antiferromagnet in 29 of 41, and gave moments to 30 of 43 that have no magnetic order."}, "notes": ["The moments are spins alone, and a site's is that within a sphere whose radius is about 0.4 of its atom's shortest bond.", "The values with spin–orbit coupling rest on a further run, with no atom moved and the spins started along c. All the others leave it out. A small change in an actinide's spin doesn't show that the coupling matters little.", "The polarisation is averaged over about 0.1 eV.", "A partly filled 5f shell has several states in r²SCAN, and a calculation can end in one that is up to 0.1 eV per atom above the lowest, with another gap and another ranking of the magnetic orders. In our tests, r²SCAN's volumes for metals with moments on plutonium ran from 6% too small to 10% too large.", "The moments on plutonium are the spins alone, without the orbital moment, which opposes the spin and is usually as large or larger. The real moments on plutonium, and their order, may be quite different, and in many such metals they vanish.", "r²SCAN can give a metal moments that are too large, or that the real one lacks, and can choose the wrong order."], "caution": "Some of these results are doubtful; see the notes after them.", "structure": {"cell": {"a": 3.92, "c": 12.647}, "sites": [["Pu", "4e", 0, 0, 0.3371], ["N", "4d", 0, 0.5, 0.25], ["Te", "2a", 0, 0, 0]], "relaxed_in": "r²SCAN", "starting_structure": "a guess, made by putting other elements into another crystal's structure, and relaxing or resizing it with learned potentials"}, "values": {"magnetic_order": "ferromagnetic", "kind_of_order_is_decided_in_this_method": true, "net_moment_μB_per_formula_unit": 8.0, "magnetisation_T": 0.96, "site_moments_μB": {"Pu": 3.73, "N": -0.31, "Te": -0.17}, "spin_polarisation_at_fermi_level_percent": 100, "whole_band_gap_of_the_insulating_spin_eV": 1.82, "with_spin_orbit": {"sizes_of_spin_moments_μB": {"Pu": 3.52, "N": 0.25, "Te": 0.14}, "net_spin_moment_μB_per_formula_unit": 7.71}, "without_it_on_the_same_k_points": {"sizes_of_spin_moments_μB": {"Pu": 3.73, "N": 0.31, "Te": 0.18}, "net_spin_moment_μB_per_formula_unit": 8.0}, "list_of_orders_from_another_structure_or_filling": [{"order": "parallel spins", "energy_meV_per_magnetic_atom": 0}, {"order": "spins opposed in none of the Pu–Pu pairs at 3.54 Å, all at 4.12 Å and all of the bridged Pu–Pu pairs at 6.91 Å", "energy_meV_per_magnetic_atom": 9.9}, {"order": "spins opposed in all of the Pu–Pu pairs at 3.54 Å, none at 4.12 Å and none of the bridged Pu–Pu pairs at 6.91 Å", "energy_meV_per_magnetic_atom": 169}]}, "ground_state": {"method": "r²SCAN", "program": "dft", "energy_above_hull_meV_per_atom": 0}, "notes_on_the_results": {"notes": ["By their coarse meshes of k-points, the list's energies can be several meV off.", "The runs in the list of orders had another structure, spin state or filling of the orbitals than the ground state, so their energies don't measure the coupling of its spins.", "The pairs that Te bridges at over 140° are Pu–Te–Pu at 6.91 Å (180°).", "This is the lowest state found from 19 collinear starts. The list's distances and energies, per Pu, are from rougher runs with fewer k-points, on one structure close to the final one. With the two compared states relaxed and with the full k-points, the best other state lies 16.7 meV per Pu higher. The list leaves out further states, from +207 up.", "Parallel spins gain 66 meV per Pu on leaving the crystal's symmetry, under which the electrons share a degenerate level's orbitals equally. That comes from filling some of those orbitals rather than others, together with the distortion, and mostly from the filling if the atoms hardly move.", "Spin–orbit coupling, which the search of orders leaves out, splits an f shell's levels by itself, so the real crystal may gain nothing by distorting.", "It is a half-metal, with its gap in the minority spin. DFT can miss strong correlation in the 5f bands of plutonium, so the real states at the Fermi level may be quite different.", "Spin–orbit coupling takes the ground state's density of states at the Fermi level from 0.36 to 0.26 per eV per atom."]}}